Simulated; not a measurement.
{"material": "amorphous SiO₂/largely crystalline HfO₂ with an oxide layer of 50% Al and 50% Ra", "family": "dipole layers between amorphous silica and largely crystalline hafnia", "design": {"dopant": "Ra", "codopant": "Al", "share": 50}, "added_cations_1e14_per_cm2": {"Al": 3.63, "Ra": 3.63}, "method": "Learned potentials made this structure. NEP89 quenched the two films, and PET-MAD relaxed them, and then, with every mass set to 25 u, melted the middle of the stack at 5000 K, held it at 3200 K for 4.5 ps, cooled it to 1400 K in 9 ps and then to 100 K, and relaxed it. r²SCAN at 500 eV (PAW, Γ point, dipole correction) then relaxed it for up to 12 steps, towards 0.12 eV/Å. Atoms tagged 0 stayed where the potentials put them, and those tagged 2 moved as one body. The undoped stacks' and crystalline oxides' values were calculated beforehand in the DFT code, with the same PAW files. A threshold shift is the vacuum step of a blank, which is the same stack with a layer of HfO₂, less this stack's.", "check_against_measurements": "This method missed its check: for six elements, differences between mean shifts were 0.32 V off, where 0.25 was allowed and predicting no change gives 0.44. That supports a large change's direction, and not its size. The other quantities are unchecked. Measured with Al alone, in other stacks: +40 mV for each 10¹⁴/cm² (Suarez-Segovia et al., IEEE Electron Device Letters), and +0.12 V for 0.56 nm of its oxide (Zheng et al., IEEE Transactions on Electron Devices, 2022). No measured shift was compared for Ra.", "limits": "There is no silicon channel, gate metal or fixed charge, and the layer was put at the interface by hand. The potentials have no explicit long-range electrostatics. PET-MAD's energies favour large dipoles more than r²SCAN's do, so it probably exaggerates differences between layers. The slab's free faces can set its gap. The melt's height is fixed by an assumed volume for each oxide, which the added thickness mostly repeats.", "note": "This is one small glass. Its step scatters from glass to glass by 0.6 to 1.2 V, depending on the layer, so only the mean of many is a prediction. A state's shares are as the DFT code divides it among the atoms, and another division would give other shares.", "zero_of_the_shifts": "The blank only adds HfO₂ to HfO₂, which should shift nothing, yet its vacuum step lies 0.26 ± 0.05 V from that of the stack with no layer, for an unknown cause. So the zero of these shifts is unsure by about that much, and those from the blank were mostly more negative than the measured ones.", "threshold_shift_of_all_cells_V": {"mean": -0.494, "standard_error": 0.077, "cells": 127, "mean_from_the_stack_with_no_layer": -0.227}, "r2SCAN": {"vacuum_step_hafnia_less_silica_eV": -0.474, "slab_gap_eV": 4.176, "highest_filled_state_shares": {"O": 0.95, "Si": 0.0, "Hf": 0.05, "Al": 0.0, "Ra": 0.0}, "lowest_empty_state_shares": {"O": 0.47, "Si": 0.01, "Hf": 0.46, "Al": 0.02, "Ra": 0.04}, "threshold_shift_V": -0.803, "largest_force_left_eV_per_angstrom": 0.269, "dopants": {"Al": {"effective_coordination_number": 4.22, "oxygen_bond_angstrom": 1.781, "share_of_its_oxygens_on_Si": 0.2, "share_of_its_oxygens_on_Hf": 0.67}, "Ra": {"effective_coordination_number": 6.29, "oxygen_bond_angstrom": 2.821, "share_of_its_oxygens_on_Si": 0.28, "share_of_its_oxygens_on_Hf": 0.76}}, "Si_O_Si_bridges": 45, "oxygens_on_one_Si": 6, "O_O_bonds": 0}, "structure_from_the_learned_potentials": {"cell_angstrom": [10.5, 10.5, 29.0], "elements": "O O O O O O Si O Si Si Si O O O O O Si Si Si O O O O O O Si Si Si O O O Si O O O O Si O O O O Si O O O O Si Si O O Si Si O O Si O O O O O Si Si Si Si O O O Si O O O Si O O Hf O O Hf Hf Hf O O O Hf O O O O Hf O O O Hf O O Hf O O O O Hf O Hf O O Hf O O O O O O Hf Hf Hf O Hf Hf O O O Hf Hf O Hf O O O Hf O Hf O O O O O O O O Hf Hf O O Hf O O O Al O O Ra O Ra Al O Ra O O Al Al O Ra", "tags": "010001100100101110101101100111011110100001101111011100001100000110101010222211121121122122122121222111221222211122111111122211121211212121222211111111111111111111", "positions_angstrom": [[2.609, 7.785, 8.171], [8.063, 2.888, 11.77], [5.663, 5.964, 8.388], [4.306, 8.141, 6.223], [8.296, 1.01, 6.059], [6.422, 7.042, 12.298], [8.217, 9.823, 11.051], [8.242, 5.737, 7.383], [5.286, 4.387, 8.322], [9.22, 4.037, 11.55], [10.488, 8.053, 6.337], [6.395, 3.799, 7.312], [3.576, 2.842, 11.707], [2.153, 3.563, 5.603], [4.862, 4.069, 9.893], [1.264, 9.698, 9.396], [3.42, 4.165, 10.709], [8.825, 5.439, 5.896], [1.28, 8.113, 9.015], [3.838, 4.085, 7.66], [5.021, 0.992, 10.285], [3.086, 5.585, 11.466], [0.274, 1.742, 5.892], [7.699, 0.208, 12.289], [4.725, 8.759, 13.731], [6.728, 1.001, 6.39], [0.624, 3.317, 6.137], [3.29, 9.336, 13.125], [7.606, 6.846, 9.738], [9.597, 10.496, 10.579], [6.477, 1.127, 8.017], [5.847, 0.158, 9.162], [10.364, 3.83, 12.645], [7.056, 9.849, 9.91], [5.794, 1.91, 12.72], [6.797, 8.0, 7.407], [0.716, 3.378, 9.288], [1.538, 8.068, 5.819], [9.853, 0.628, 8.087], [2.889, 5.972, 6.147], [6.051, 10.086, 5.966], [1.986, 6.811, 11.717], [0.885, 1.806, 9.707], [4.785, 4.361, 5.243], [3.659, 0.306, 12.458], [2.102, 4.011, 9.8], [4.53, 1.5, 11.75], [0.17, 0.388, 9.444], [9.567, 6.902, 5.599], [9.882, 3.949, 10.054], [5.536, 7.303, 13.656], [7.753, 6.892, 11.342], [9.976, 4.324, 5.567], [4.895, 9.647, 8.287], [7.15, 6.618, 8.2], [6.222, 2.207, 5.406], [2.166, 9.662, 14.25], [1.21, 7.168, 10.322], [7.487, 4.775, 5.134], [0.604, 3.731, 7.691], [3.409, 4.463, 6.126], [5.507, 8.925, 6.969], [6.265, 3.812, 5.692], [7.444, 1.738, 12.754], [2.811, 8.185, 12.091], [0.049, 7.833, 7.988], [8.043, 1.85, 14.241], [2.859, 7.511, 6.587], [8.52, 5.526, 11.796], [9.984, 9.557, 5.988], [8.528, 8.315, 11.609], [9.77, 0.587, 6.48], [9.011, 3.631, 21.852], [2.018, 8.882, 21.859], [7.262, 10.296, 22.338], [3.762, 1.236, 23.866], [0.291, 4.866, 20.245], [5.523, 8.997, 16.393], [2.076, 3.364, 19.675], [5.513, 2.383, 23.44], [8.103, 2.812, 16.707], [9.495, 4.819, 17.993], [3.767, 8.927, 23.818], [1.913, 8.911, 16.162], [5.615, 1.781, 18.29], [2.015, 6.16, 22.05], [7.264, 6.487, 23.862], [2.545, 7.083, 18.944], [7.263, 5.046, 22.336], [2.014, 3.632, 21.855], [0.162, 2.437, 19.41], [5.516, 3.629, 21.854], [3.763, 10.295, 22.341], [7.302, 4.848, 20.24], [9.013, 8.88, 21.856], [8.658, 0.984, 15.997], [0.265, 6.486, 23.864], [5.512, 0.908, 22.052], [7.264, 1.237, 23.862], [7.493, 2.319, 19.726], [0.528, 6.188, 18.538], [1.919, 4.685, 18.125], [9.012, 2.384, 23.437], [3.765, 3.678, 23.812], [3.621, 9.95, 20.118], [2.016, 7.631, 23.442], [2.014, 0.91, 22.051], [0.263, 1.238, 23.864], [3.765, 6.485, 23.862], [5.557, 4.66, 18.195], [9.796, 4.95, 15.174], [2.308, 1.838, 17.964], [0.264, 10.297, 22.34], [3.764, 5.046, 22.336], [9.116, 9.144, 19.626], [0.336, 10.256, 20.025], [3.946, 0.609, 18.505], [3.815, 5.663, 17.982], [3.788, 2.234, 19.92], [1.997, 4.595, 14.36], [4.571, 6.029, 13.837], [5.514, 7.632, 23.438], [2.014, 2.383, 23.44], [0.263, 8.928, 23.815], [5.59, 3.367, 19.702], [4.931, 7.324, 17.395], [7.279, 10.045, 15.88], [9.014, 0.907, 22.05], [1.928, 8.752, 19.801], [5.512, 8.88, 21.853], [0.469, 0.903, 18.084], [7.394, 10.077, 20.223], [5.514, 6.158, 22.047], [0.03, 2.288, 16.492], [7.261, 8.929, 23.812], [1.898, 9.819, 18.062], [7.264, 3.68, 23.814], [3.778, 4.801, 20.063], [0.261, 3.679, 23.811], [0.263, 5.047, 22.337], [9.014, 7.632, 23.441], [9.014, 6.159, 22.05], [0.144, 7.682, 19.866], [8.975, 3.714, 19.753], [5.812, 9.875, 18.176], [10.497, 10.254, 16.189], [6.426, 7.467, 15.017], [0.423, 5.025, 13.776], [3.859, 4.752, 16.195], [2.807, 7.293, 15.589], [6.333, 4.339, 15.56], [8.781, 0.419, 18.161], [2.327, 2.189, 15.04], [3.187, 5.745, 14.895], [0.6, 7.494, 16.996], [6.181, 7.475, 19.632], [8.393, 7.969, 18.297], [0.9, 6.494, 12.875], [9.591, 3.817, 16.52], [7.057, 0.744, 18.858], [3.806, 10.061, 16.458], [9.02, 7.829, 15.51]]}, "structure_after_r2SCAN": {"cell_angstrom": [10.5, 10.5, 29.0], "elements": "O O O O O O Si O Si Si Si O O O O O Si Si Si O O O O O O Si Si Si O O O Si O O O O Si O O O O Si O O O O Si Si O O Si Si O O Si O O O O O Si Si Si Si O O O Si O O O Si O O Hf O O Hf Hf Hf O O O Hf O O O O Hf O O O Hf O O Hf O O O O Hf O Hf O O Hf O O O O O O Hf Hf Hf O Hf Hf O O O Hf Hf O Hf O O O Hf O Hf O O O O O O O O Hf Hf O O Hf O O O Al O O Ra O Ra Al O Ra O O Al Al O Ra", "tags": "010001100100101110101101100111011110100001101111011100001100000110101010222211121121122122122121222111221222211122111111122211121211212121222211111111111111111111", "positions_angstrom": [[2.609, 7.785, 8.171], [8.208, 2.957, 11.692], [5.663, 5.964, 8.388], [4.306, 8.141, 6.223], [8.296, 1.01, 6.059], [6.565, 7.137, 12.005], [8.298, 9.897, 11.034], [8.242, 5.737, 7.383], [5.286, 4.387, 8.322], [9.377, 4.102, 11.514], [10.488, 8.053, 6.337], [6.395, 3.799, 7.312], [3.656, 2.857, 11.705], [2.153, 3.563, 5.603], [4.924, 4.033, 9.877], [1.267, 9.703, 9.376], [3.495, 4.17, 10.707], [8.825, 5.439, 5.896], [1.283, 8.121, 9.008], [3.838, 4.085, 7.66], [5.062, 0.998, 10.265], [3.219, 5.628, 11.393], [0.274, 1.742, 5.892], [7.803, 0.274, 12.288], [5.016, 8.781, 13.476], [6.728, 1.001, 6.39], [0.624, 3.317, 6.137], [3.55, 9.301, 13.0], [7.773, 6.876, 9.64], [9.649, 10.637, 10.58], [6.477, 1.127, 8.017], [5.878, 0.144, 9.16], [10.573, 3.924, 12.548], [7.111, 9.874, 9.91], [5.928, 1.989, 12.641], [6.797, 8.0, 7.407], [0.797, 3.395, 9.275], [1.538, 8.068, 5.819], [9.853, 0.628, 8.087], [2.889, 5.972, 6.147], [6.051, 10.086, 5.966], [2.158, 6.88, 11.637], [0.989, 1.818, 9.64], [4.785, 4.361, 5.243], [3.79, 0.352, 12.478], [2.178, 4.027, 9.792], [4.642, 1.541, 11.731], [0.216, 0.429, 9.421], [9.567, 6.902, 5.599], [9.97, 3.981, 9.999], [5.884, 7.377, 13.468], [7.955, 6.956, 11.226], [9.976, 4.324, 5.567], [4.895, 9.647, 8.287], [7.15, 6.618, 8.2], [6.222, 2.207, 5.406], [2.514, 9.37, 14.233], [1.257, 7.172, 10.303], [7.487, 4.775, 5.134], [0.604, 3.731, 7.691], [3.409, 4.463, 6.126], [5.507, 8.925, 6.969], [6.265, 3.812, 5.692], [7.587, 1.834, 12.717], [3.015, 8.262, 11.874], [0.049, 7.833, 7.988], [8.209, 2.076, 14.162], [2.859, 7.511, 6.587], [8.707, 5.608, 11.729], [9.984, 9.557, 5.988], [8.729, 8.385, 11.499], [9.77, 0.587, 6.48], [9.682, 3.887, 21.575], [2.689, 9.138, 21.582], [7.932, 10.551, 22.061], [4.432, 1.492, 23.59], [0.953, 5.132, 19.982], [6.231, 9.239, 16.191], [2.72, 3.661, 19.392], [6.184, 2.639, 23.163], [8.695, 3.048, 16.607], [10.098, 5.078, 17.794], [4.437, 9.183, 23.541], [2.651, 8.746, 16.154], [6.278, 2.063, 18.042], [2.685, 6.416, 21.773], [7.935, 6.742, 23.585], [3.144, 7.478, 18.416], [7.934, 5.301, 22.059], [2.684, 3.888, 21.578], [0.804, 2.701, 19.147], [6.187, 3.885, 21.576], [4.433, 10.551, 22.064], [7.953, 5.103, 19.968], [9.684, 9.136, 21.579], [9.236, 1.221, 15.846], [0.935, 6.742, 23.587], [6.182, 1.164, 21.775], [7.934, 1.493, 23.585], [8.113, 2.571, 19.53], [1.085, 6.45, 18.283], [2.513, 4.993, 17.86], [9.683, 2.639, 23.16], [4.435, 3.934, 23.535], [4.256, 10.233, 19.829], [2.686, 7.887, 23.165], [2.684, 1.166, 21.774], [0.933, 1.494, 23.588], [4.436, 6.74, 23.586], [6.167, 4.982, 17.908], [10.121, 5.173, 15.001], [2.943, 2.06, 17.702], [0.934, 10.552, 22.063], [4.434, 5.301, 22.059], [9.747, 9.4, 19.362], [1.002, 10.514, 19.759], [4.624, 0.897, 18.242], [4.401, 5.921, 17.512], [4.44, 2.533, 19.622], [2.36, 4.604, 14.175], [4.98, 6.066, 13.66], [6.185, 7.888, 23.161], [2.684, 2.638, 23.163], [0.933, 9.184, 23.538], [6.231, 3.692, 19.405], [5.638, 7.568, 17.098], [7.962, 10.193, 15.62], [9.684, 1.163, 21.773], [2.567, 9.036, 19.526], [6.182, 9.136, 21.576], [1.091, 1.165, 17.795], [8.038, 10.321, 19.98], [6.185, 6.413, 21.77], [0.631, 2.603, 16.259], [7.932, 9.184, 23.535], [2.45, 10.038, 17.759], [7.934, 3.935, 23.537], [4.392, 5.101, 19.789], [0.931, 3.935, 23.534], [0.934, 5.303, 22.06], [9.685, 7.888, 23.164], [9.685, 6.415, 21.773], [0.824, 7.949, 19.615], [9.61, 3.928, 19.497], [6.472, 10.167, 17.944], [10.988, 10.639, 15.947], [6.956, 7.639, 14.65], [0.77, 5.068, 13.67], [4.472, 4.578, 15.926], [3.477, 6.982, 15.758], [7.049, 4.598, 15.312], [9.376, 0.683, 17.94], [2.928, 2.163, 14.899], [3.68, 5.574, 14.722], [1.058, 7.673, 16.644], [6.809, 7.644, 19.383], [9.065, 8.169, 18.105], [1.141, 6.612, 12.857], [10.142, 4.054, 16.357], [7.686, 1.008, 18.658], [4.485, 10.225, 16.202], [9.675, 8.141, 14.904]]}, "run_times": ["melt and quench of 2 cells with the learned potential PET-MAD, 64 runs (162 atoms): 1,942 to 4,843 s each on 4 vCPUs (AMD EPYC, Intel Xeon).", "r²SCAN relaxation, 128 runs (162 atoms): 213 to 3,487 s each on 16 vCPUs (AMD EPYC, Intel Xeon).", "HSE06 single point, 4 runs (162 atoms): 489 to 642 s each on 16 vCPUs (AMD EPYC)."]}